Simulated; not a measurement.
{"material": "amorphous Al₀.₉Si₀.₁N₁.₀₃ on InAlAs₂", "family": "amorphous insulators on silicon, germanium and other cubic channels", "design": {"channel": "InAlAs2", "host": "Al", "guest": "Si", "share": 0.1, "nitrogen": 1}, "what": "one periodic stack of amorphous Al₀.₉Si₀.₁N₁.₀₃ and InAlAs₂(001), with two interfaces", "formula": "Al110In24As40N106Si9", "method": "A stack is periodic, with two abrupt interfaces on InAlAs₂(001), and has no native oxide, interlayer, hydrogen or fixed charge. Both of the channel's faces end in Al and In. The insulator has just enough extra anions to take the electrons of the faces' cut bonds. The channel is an unstrained, ordered cell of eight atoms, and not a random alloy. The insulator was melted and quenched between the faces by the learned potential PET-MAD, with every mass set to 25 u, under restraints that keep the channel whole, its back bonds free of anions, the anions apart and the film unpolarised. Then r²SCAN relaxed it for up to about eight steps at one k-point, with the channel's inner planes held, and lined up the two sides by the potentials at their atoms. The insulator's edges are medians over 6 cells of the glass alone, which PET-MAD quenched and r²SCAN relaxed. They are from PBE0 with 1/ε∞ of exact exchange, in one snapshot of PET-MAD's zero-point and 300 K vibrations. The channel's edges are HSE06's at r²SCAN's lattice, with the valence edge raised as spin–orbit coupling raises r²SCAN's. The code is our DFT code, but for the channel's lattice and spin–orbit shift and the glass's ε∞, which are VASP's.", "check_against_measurements": {"summary": "This method failed its check, against internal photoemission from one group on 12 channels and photoemission from seven groups on silicon. Between channels, a change in the insulator's conduction edge over the channel's valence edge was 0.68 eV off (root mean square), where 0.5 was allowed and predicting no change gives 0.70. A change of insulator was 0.69 eV off for electrons, against 0.64, and 0.87 for holes, against 0.92. Without silica, both were about twice as far off as predicting no change. Against internal photoemission, the conduction edges of insulators other than silica lay 0.5 eV too low on silicon, on average, and 0.5 eV too high on germanium. Barriers for holes were 0.7 eV too high on average, and Al₂O₃'s and HfO₂'s on silicon 0.9 to 2.3 eV too high. Nine of the alloy channels weren't compared, SiGe among them. The channel's gap, which the barrier for electrons subtracts, is unchecked, as are the density, the permittivity and the bonds.", "properties": {}}, "caveats": ["The potential feels no long-range field, and it sets where the ions near the interface end up, and so the interface's dipole. Melting eight pairs again in r²SCAN moved their mean barriers by up to 0.7 eV, and the standard errors leave that out.", "A stack has a gap if r²SCAN gives it over 0.3 eV at its one k-point. The others are averaged in, and the mean is unsound if they are the majority.", "By our own rule, a cell is partly crystallised if its cations' strongest Bragg peak is over half a perfect crystal's. Glassy ones have 0.15 to 0.4 of it, and some lie between.", "The hybrid's gaps of these glasses can miss those of real films by about 2 eV either way. Silica's is 9.9 eV against a measured 8.9 (Afanas'ev and Stesmans, 2000)."], "this_stack": {"electron_barrier_ev": 0.654, "hole_barrier_ev": 1.721, "r2scan_gap_at_one_k_point_ev": 1.177}, "mean_of_all_stacks": {"electron_barrier_ev": 0.918, "hole_barrier_ev": 1.457, "percent_with_a_gap": 90.0}, "partly_crystallised": false, "strongest_bragg_peak_of_the_cations": 0.239, "mean_atom_of_the_channel_faces": {"bonds_to_insulator_anions": 2.0, "bonds_to_insulator_cations": 0.5, "bonds_along_the_face": 0.0, "share_with_under_four_bonds": 0.125}, "largest_force_left_ev_angstrom": 0.113, "quench_ps": 13.8, "structure_from_learned_potential": {"lattice_angstrom": [[11.771, 0.0, 0.0], [0.0, 11.771, 0.0], [0.0, 0.0, 33.596]], "sites_fractional": [["Al", 0.0504, 0.0291, 0.447], ["In", 0.2704, 0.2659, 0.431], ["Al", 0.0076, 0.5088, 0.4324], ["In", 0.2235, 0.6891, 0.4456], ["Al", 0.5098, 0.9956, 0.4617], ["In", 0.7967, 0.2755, 0.4401], ["Al", 0.5613, 0.4976, 0.441], ["In", 0.7379, 0.7554, 0.4354], ["As", 0.1273, 0.3862, 0.3868], ["As", 0.4134, 0.1264, 0.4007], ["As", 0.1375, 0.8736, 0.4003], ["As", 0.4076, 0.6255, 0.3984], ["As", 0.6466, 0.3726, 0.3919], ["As", 0.9071, 0.1223, 0.3985], ["As", 0.6089, 0.8954, 0.3977], ["As", 0.89, 0.6426, 0.3936], ["Al", 0.0053, 0.2532, 0.3504], ["In", 0.264, 0.0057, 0.3542], ["Al", 0.0129, 0.764, 0.352], ["In", 0.267, 0.5148, 0.349], ["Al", 0.5106, 0.2538, 0.352], ["In", 0.7585, 0.0078, 0.3534], ["Al", 0.5039, 0.7576, 0.3521], ["In", 0.7623, 0.5119, 0.3487], ["As", 0.1142, 0.125, 0.3066], ["As", 0.3858, 0.375, 0.3066], ["As", 0.1142, 0.625, 0.3066], ["As", 0.3858, 0.875, 0.3066], ["As", 0.6142, 0.125, 0.3066], ["As", 0.8858, 0.375, 0.3066], ["As", 0.6142, 0.625, 0.3066], ["As", 0.8858, 0.875, 0.3066], ["Al", 0.0, 0.0, 0.2628], ["In", 0.25, 0.25, 0.2628], ["Al", 0.0, 0.5, 0.2628], ["In", 0.25, 0.75, 0.2628], ["Al", 0.5, 0.0, 0.2628], ["In", 0.75, 0.25, 0.2628], ["Al", 0.5, 0.5, 0.2628], ["In", 0.75, 0.75, 0.2628], ["As", 0.1142, 0.375, 0.219], ["As", 0.3858, 0.125, 0.219], ["As", 0.1142, 0.875, 0.219], ["As", 0.3858, 0.625, 0.219], ["As", 0.6142, 0.375, 0.219], ["As", 0.8858, 0.125, 0.219], ["As", 0.6142, 0.875, 0.219], ["As", 0.8858, 0.625, 0.219], ["Al", 0.0, 0.25, 0.1752], ["In", 0.25, 0.0, 0.1752], ["Al", 0.0, 0.75, 0.1752], ["In", 0.25, 0.5, 0.1752], ["Al", 0.5, 0.25, 0.1752], ["In", 0.75, 0.0, 0.1752], ["Al", 0.5, 0.75, 0.1752], ["In", 0.75, 0.5, 0.1752], ["As", 0.1142, 0.125, 0.1314], ["As", 0.3858, 0.375, 0.1314], ["As", 0.1142, 0.625, 0.1314], ["As", 0.3858, 0.875, 0.1314], ["As", 0.6142, 0.125, 0.1314], ["As", 0.8858, 0.375, 0.1314], ["As", 0.6142, 0.625, 0.1314], ["As", 0.8858, 0.875, 0.1314], ["Al", 0.9898, 0.01, 0.0905], ["In", 0.2367, 0.264, 0.0876], ["Al", 0.9888, 0.506, 0.0844], ["In", 0.2504, 0.7475, 0.0872], ["Al", 0.4991, 0.0036, 0.0863], ["In", 0.7413, 0.2583, 0.0872], ["Al", 0.4932, 0.5098, 0.0842], ["In", 0.7304, 0.7633, 0.0836], ["As", 0.0949, 0.3754, 0.0394], ["As", 0.3781, 0.1365, 0.0446], ["As", 0.1096, 0.8892, 0.051], ["As", 0.3706, 0.6271, 0.0364], ["As", 0.6155, 0.385, 0.037], ["As", 0.8798, 0.1319, 0.0453], ["As", 0.5966, 0.8895, 0.0339], ["As", 0.8697, 0.6494, 0.0359], ["Al", 0.9963, 0.23, 0.9944], ["In", 0.235, 0.0111, 0.0063], ["Al", 0.9933, 0.7934, 0.0027], ["In", 0.2062, 0.5149, 0.9939], ["Al", 0.4705, 0.2721, 0.001], ["In", 0.7635, 0.0068, 0.9973], ["Al", 0.4485, 0.7826, 0.9886], ["In", 0.767, 0.4239, 0.9767], ["Al", 0.5986, 0.5623, 0.6828], ["N", 0.6957, 0.8572, 0.9033], ["Al", 0.6802, 0.6694, 0.9494], ["N", 0.1687, 0.8201, 0.6195], ["N", 0.7016, 0.1086, 0.9435], ["Al", 0.7604, 0.1394, 0.525], ["Al", 0.1532, 0.0559, 0.6937], ["N", 0.7641, 0.1574, 0.583], ["N", 0.5344, 0.2266, 0.8045], ["N", 0.5266, 0.2527, 0.556], ["Al", 0.7666, 0.356, 0.6538], ["Al", 0.2651, 0.781, 0.8641], ["N", 0.7696, 0.8004, 0.5017], ["Al", 0.023, 0.7941, 0.5991], ["N", 0.1927, 0.9137, 0.7764], ["N", 0.3181, 0.8659, 0.9696], ["N", 0.9441, 0.9723, 0.8901], ["N", 0.5047, 0.8547, 0.4938], ["N", 0.9407, 0.8685, 0.7783], ["N", 0.922, 0.9283, 0.612], ["Al", 0.3743, 0.3823, 0.9167], ["Al", 0.0308, 0.4683, 0.807], ["Al", 0.0738, 0.2808, 0.6507], ["N", 0.6237, 0.6298, 0.466], ["N", 0.9063, 0.1617, 0.7513], ["N", 0.6228, 0.7047, 0.6971], ["Al", 0.5037, 0.1418, 0.5197], ["Al", 0.7769, 0.4979, 0.5686], ["N", 0.8838, 0.8024, 0.69], ["N", 0.2288, 0.417, 0.9361], ["N", 0.816, 0.6113, 0.9793], ["N", 0.2025, 0.3314, 0.6897], ["N", 0.7906, 0.0281, 0.6738], ["Al", 0.6676, 0.9985, 0.7047], ["N", 0.6354, 0.5398, 0.5513], ["N", 0.6753, 0.3419, 0.9232], ["N", 0.9929, 0.7896, 0.5433], ["Al", 0.4918, 0.5624, 0.5782], ["Al", 0.1173, 0.883, 0.5229], ["N", 0.7233, 0.5987, 0.9031], ["N", 0.8053, 0.685, 0.8335], ["Al", 0.6044, 0.0995, 0.83], ["Al", 0.0112, 0.8637, 0.7256], ["N", 0.4114, 0.4492, 0.5511], ["Al", 0.99, 0.69, 0.6732], ["Al", 0.7449, 0.7611, 0.7227], ["Al", 0.1432, 0.4834, 0.5071], ["Al", 0.9794, 0.3444, 0.9061], ["Al", 0.7671, 0.5458, 0.8057], ["Al", 0.1417, 0.5565, 0.6046], ["N", 0.1509, 0.5839, 0.55], ["Al", 0.4707, 0.1894, 0.749], ["Al", 0.6414, 0.0025, 0.9096], ["N", 0.4057, 0.9367, 0.5807], ["N", 0.8653, 0.2426, 0.8756], ["Al", 0.0229, 0.9982, 0.9436], ["Al", 0.3017, 0.8096, 0.7742], ["Al", 0.8994, 0.0981, 0.8518], ["Al", 0.1762, 0.1176, 0.5934], ["N", 0.3601, 0.9026, 0.8775], ["Al", 0.9856, 0.0422, 0.5681], ["N", 0.7001, 0.9058, 0.7487], ["N", 0.9825, 0.5383, 0.6939], ["N", 0.4414, 0.2734, 0.9489], ["Al", 0.8946, 0.3965, 0.5056], ["N", 0.6483, 0.9154, 0.5753], ["N", 0.0016, 0.6414, 0.6203], ["N", 0.9094, 0.2566, 0.662], ["Al", 0.8112, 0.967, 0.78], ["N", 0.8039, 0.6339, 0.7559], ["N", 0.6261, 0.0591, 0.5001], ["Al", 0.2296, 0.8141, 0.6714], ["Al", 0.4572, 0.6701, 0.8023], ["N", 0.5204, 0.9436, 0.6987], ["N", 0.1056, 0.7999, 0.847], ["N", 0.2477, 0.5212, 0.7317], ["N", 0.0942, 0.3212, 0.7912], ["Al", 0.3701, 0.4588, 0.4957], ["Al", 0.9603, 0.6251, 0.9467], ["N", 0.5392, 0.1035, 0.8844], ["N", 0.3758, 0.6773, 0.5863], ["N", 0.339, 0.3456, 0.8571], ["N", 0.4038, 0.1638, 0.691], ["N", 0.1359, 0.0204, 0.5506], ["Al", 0.9053, 0.712, 0.79], ["N", 0.505, 0.4016, 0.4774], ["N", 0.9486, 0.3787, 0.4537], ["N", 0.5257, 0.711, 0.8539], ["N", 0.5032, 0.5465, 0.6349], ["Al", 0.4849, 0.705, 0.4766], ["Si", 0.2352, 0.4723, 0.6845], ["N", 0.1373, 0.1532, 0.469], ["N", 0.009, 0.9177, 0.4819], ["N", 0.47, 0.5073, 0.7954], ["N", 0.9056, 0.3009, 0.9561], ["Al", 0.5307, 0.9238, 0.7659], ["Al", 0.1519, 0.6496, 0.8202], ["N", 0.0195, 0.1854, 0.5894], ["N", 0.3736, 0.3148, 0.6299], ["N", 0.67, 0.4419, 0.8416], ["Al", 0.0799, 0.2997, 0.4763], ["Si", 0.5329, 0.9685, 0.5982], ["Al", 0.8442, 0.5287, 0.719], ["N", 0.5585, 0.0812, 0.6259], ["N", 0.0871, 0.6765, 0.9753], ["Al", 0.2043, 0.2971, 0.7467], ["N", 0.1108, 0.7486, 0.7057], ["N", 0.2998, 0.7035, 0.8158], ["Al", 0.3931, 0.4532, 0.7488], ["N", 0.5051, 0.4359, 0.7081], ["Al", 0.5711, 0.216, 0.9255], ["Al", 0.4439, 0.6512, 0.9078], ["Al", 0.2025, 0.7581, 0.9502], ["N", 0.1085, 0.2666, 0.8837], ["N", 0.0956, 0.1299, 0.9664], ["N", 0.1845, 0.1533, 0.6481], ["Si", 0.0372, 0.1762, 0.7766], ["Si", 0.8996, 0.8764, 0.5129], ["Al", 0.6469, 0.9021, 0.5197], ["Al", 0.2632, 0.0527, 0.7762], ["Al", 0.1095, 0.6072, 0.7318], ["N", 0.0764, 0.5956, 0.4731], ["N", 0.0821, 0.4063, 0.6155], ["N", 0.8356, 0.412, 0.6083], ["Al", 0.4913, 0.7842, 0.7016], ["N", 0.6197, 0.2987, 0.6447], ["Al", 0.158, 0.5302, 0.9021], ["N", 0.528, 0.7014, 0.9513], ["Al", 0.3742, 0.3113, 0.5752], ["N", 0.6292, 0.1797, 0.7232], ["N", 0.7798, 0.2853, 0.5053], ["N", 0.3728, 0.7415, 0.6695], ["N", 0.471, 0.4989, 0.8964], ["N", 0.2914, 0.1228, 0.8261], ["Al", 0.7912, 0.2321, 0.9253], ["Al", 0.5566, 0.3953, 0.5285], ["N", 0.2554, 0.5498, 0.6438], ["N", 0.3783, 0.0635, 0.5019], ["Al", 0.6853, 0.7236, 0.868], ["Al", 0.7219, 0.6345, 0.5108], ["Al", 0.8451, 0.8678, 0.9196], ["Al", 0.2775, 0.948, 0.9229], ["Al", 0.6192, 0.2033, 0.5984], ["N", 0.2587, 0.8194, 0.5306], ["Si", 0.0312, 0.8391, 0.8886], ["N", 0.0405, 0.3696, 0.5246], ["N", 0.9092, 0.9065, 0.9705], ["N", 0.7667, 0.0906, 0.8142], ["Al", 0.4153, 0.4753, 0.8458], ["N", 0.7222, 0.3592, 0.77], ["Al", 0.0693, 0.9181, 0.8077], ["Al", 0.8823, 0.2426, 0.6047], ["Al", 0.6316, 0.4702, 0.8939], ["Si", 0.3772, 0.6343, 0.6369], ["Al", 0.3841, 0.9165, 0.5257], ["Al", 0.0063, 0.6402, 0.524], ["Si", 0.897, 0.9331, 0.6635], ["Al", 0.6433, 0.3568, 0.7208], ["N", 0.3534, 0.3037, 0.7636], ["N", 0.3574, 0.6222, 0.4916], ["N", 0.0078, 0.9974, 0.6925], ["Al", 0.8999, 0.1278, 0.6963], ["Al", 0.9587, 0.4914, 0.6352], ["N", 0.154, 0.1429, 0.745], ["N", 0.991, 0.5092, 0.9103], ["Al", 0.3797, 0.2502, 0.8156], ["N", 0.8928, 0.4718, 0.8308], ["Al", 0.3818, 0.0637, 0.8687], ["Al", 0.49, 0.3951, 0.6516], ["Al", 0.493, 0.862, 0.8531], ["N", 0.9337, 0.7383, 0.9059], ["N", 0.039, 0.0836, 0.821], ["Al", 0.5916, 0.3761, 0.8017], ["Al", 0.0998, 0.3133, 0.5696], ["Si", 0.3941, 0.0161, 0.7046], ["Al", 0.7797, 0.9916, 0.5897], ["N", 0.8606, 0.5528, 0.5252], ["N", 0.1503, 0.5083, 0.8456], ["Al", 0.1608, 0.1303, 0.8584], ["Si", 0.3015, 0.2361, 0.6628], ["Al", 0.8014, 0.3538, 0.8435], ["Al", 0.5528, 0.1699, 0.67], ["Al", 0.7584, 0.2021, 0.7671], ["N", 0.2362, 0.3857, 0.4794], ["N", 0.4099, 0.0418, 0.7558], ["N", 0.1287, 0.8837, 0.9248], ["N", 0.7309, 0.463, 0.6907], ["N", 0.2708, 0.9553, 0.6919], ["N", 0.2619, 0.0975, 0.9055], ["N", 0.8563, 0.0031, 0.5371], ["Al", 0.1881, 0.2203, 0.9304], ["Al", 0.2977, 0.8272, 0.5897], ["N", 0.0436, 0.616, 0.7821], ["Al", 0.8774, 0.5969, 0.8756], ["N", 0.4512, 0.7818, 0.7601], ["Al", 0.2276, 0.1229, 0.5157], ["Al", 0.2868, 0.6639, 0.5389], ["N", 0.2706, 0.6717, 0.9071], ["N", 0.242, 0.2303, 0.5601], ["Al", 0.1834, 0.3556, 0.8452], ["N", 0.5476, 0.9603, 0.819]]}, "structure_after_r2scan": {"lattice_angstrom": [[11.771, 0.0, 0.0], [0.0, 11.771, 0.0], [0.0, 0.0, 33.596]], "sites_fractional": [["Al", 0.0452, 0.0119, 0.4482], ["In", 0.263, 0.2525, 0.432], ["Al", 0.0017, 0.4959, 0.4338], ["In", 0.2154, 0.6767, 0.4479], ["Al", 0.5057, 0.9774, 0.4628], ["In", 0.794, 0.2618, 0.4403], ["Al", 0.5556, 0.4824, 0.4423], ["In", 0.7314, 0.7406, 0.4366], ["As", 0.1236, 0.3778, 0.3877], ["As", 0.4108, 0.1195, 0.4014], ["As", 0.136, 0.8637, 0.4014], ["As", 0.4036, 0.6203, 0.3998], ["As", 0.6442, 0.3635, 0.3927], ["As", 0.9054, 0.1108, 0.3984], ["As", 0.6055, 0.8854, 0.399], ["As", 0.8876, 0.6344, 0.3949], ["Al", 0.0006, 0.248, 0.3506], ["In", 0.2601, 0.0004, 0.3549], ["Al", 0.0089, 0.7592, 0.3526], ["In", 0.2617, 0.5088, 0.3498], ["Al", 0.5066, 0.2499, 0.3524], ["In", 0.7532, 0.002, 0.3537], ["Al", 0.4999, 0.7523, 0.3524], ["In", 0.7576, 0.5065, 0.3495], ["As", 0.1142, 0.125, 0.3066], ["As", 0.3858, 0.375, 0.3066], ["As", 0.1142, 0.625, 0.3066], ["As", 0.3858, 0.875, 0.3066], ["As", 0.6142, 0.125, 0.3066], ["As", 0.8858, 0.375, 0.3066], ["As", 0.6142, 0.625, 0.3066], ["As", 0.8858, 0.875, 0.3066], ["Al", 0.0, 0.0, 0.2628], ["In", 0.25, 0.25, 0.2628], ["Al", 0.0, 0.5, 0.2628], ["In", 0.25, 0.75, 0.2628], ["Al", 0.5, 0.0, 0.2628], ["In", 0.75, 0.25, 0.2628], ["Al", 0.5, 0.5, 0.2628], ["In", 0.75, 0.75, 0.2628], ["As", 0.1142, 0.375, 0.219], ["As", 0.3858, 0.125, 0.219], ["As", 0.1142, 0.875, 0.219], ["As", 0.3858, 0.625, 0.219], ["As", 0.6142, 0.375, 0.219], ["As", 0.8858, 0.125, 0.219], ["As", 0.6142, 0.875, 0.219], ["As", 0.8858, 0.625, 0.219], ["Al", 0.0, 0.25, 0.1752], ["In", 0.25, 0.0, 0.1752], ["Al", 0.0, 0.75, 0.1752], ["In", 0.25, 0.5, 0.1752], ["Al", 0.5, 0.25, 0.1752], ["In", 0.75, 0.0, 0.1752], ["Al", 0.5, 0.75, 0.1752], ["In", 0.75, 0.5, 0.1752], ["As", 0.1142, 0.125, 0.1314], ["As", 0.3858, 0.375, 0.1314], ["As", 0.1142, 0.625, 0.1314], ["As", 0.3858, 0.875, 0.1314], ["As", 0.6142, 0.125, 0.1314], ["As", 0.8858, 0.375, 0.1314], ["As", 0.6142, 0.625, 0.1314], ["As", 0.8858, 0.875, 0.1314], ["Al", 0.9908, 0.0084, 0.0902], ["In", 0.243, 0.259, 0.0871], ["Al", 0.9885, 0.5029, 0.0837], ["In", 0.2506, 0.7463, 0.0873], ["Al", 0.5, 0.0023, 0.0863], ["In", 0.7354, 0.2639, 0.0858], ["Al", 0.4917, 0.5042, 0.0842], ["In", 0.7298, 0.7632, 0.0849], ["As", 0.0943, 0.3649, 0.0401], ["As", 0.3827, 0.1309, 0.0434], ["As", 0.1111, 0.8867, 0.051], ["As", 0.3693, 0.6241, 0.037], ["As", 0.6078, 0.3927, 0.0362], ["As", 0.8781, 0.1291, 0.0461], ["As", 0.5966, 0.8831, 0.0346], ["As", 0.8742, 0.6551, 0.0385], ["Al", 0.004, 0.2103, 0.9946], ["In", 0.2394, 0.0038, 0.006], ["Al", 0.9956, 0.7895, 0.0028], ["In", 0.2069, 0.506, 0.9955], ["Al", 0.4754, 0.2697, 0.0007], ["In", 0.7645, 0.9995, 0.998], ["Al", 0.4505, 0.774, 0.9892], ["In", 0.8376, 0.4164, 0.0036], ["Al", 0.5889, 0.5427, 0.6836], ["N", 0.6959, 0.8508, 0.901], ["Al", 0.6826, 0.6457, 0.9557], ["N", 0.1596, 0.7993, 0.6213], ["N", 0.6994, 0.0978, 0.944], ["Al", 0.754, 0.1214, 0.5258], ["Al", 0.145, 0.0381, 0.6959], ["N", 0.7552, 0.1374, 0.5842], ["N", 0.5334, 0.2122, 0.8033], ["N", 0.5179, 0.2357, 0.5566], ["Al", 0.7566, 0.3382, 0.6535], ["Al", 0.2628, 0.7644, 0.8647], ["N", 0.7623, 0.7841, 0.5029], ["Al", 0.0132, 0.7752, 0.6014], ["N", 0.1876, 0.9004, 0.7783], ["N", 0.3212, 0.8562, 0.9698], ["N", 0.946, 0.9569, 0.8906], ["N", 0.4963, 0.8375, 0.4942], ["N", 0.9321, 0.8503, 0.7808], ["N", 0.9112, 0.9103, 0.6142], ["Al", 0.3763, 0.3717, 0.9172], ["Al", 0.0162, 0.4475, 0.8133], ["Al", 0.0644, 0.2619, 0.6519], ["N", 0.6172, 0.6142, 0.4671], ["N", 0.9075, 0.1568, 0.7522], ["N", 0.6136, 0.6847, 0.6983], ["Al", 0.4963, 0.1242, 0.5205], ["Al", 0.7684, 0.4792, 0.5695], ["N", 0.8743, 0.7843, 0.6924], ["N", 0.2315, 0.4037, 0.9378], ["N", 0.823, 0.6194, 0.9835], ["N", 0.1947, 0.3134, 0.6906], ["N", 0.7832, 0.0114, 0.6774], ["Al", 0.6585, 0.985, 0.7076], ["N", 0.6265, 0.5212, 0.5524], ["N", 0.6848, 0.3182, 0.9096], ["N", 0.9842, 0.7731, 0.5452], ["Al", 0.4821, 0.5454, 0.5793], ["Al", 0.1091, 0.8657, 0.5246], ["N", 0.7224, 0.586, 0.9068], ["N", 0.8012, 0.6688, 0.8367], ["Al", 0.6006, 0.0835, 0.8293], ["Al", 1.0, 0.8444, 0.7275], ["N", 0.4019, 0.432, 0.5524], ["Al", 0.9779, 0.6687, 0.6763], ["Al", 0.735, 0.7403, 0.7245], ["Al", 0.135, 0.4671, 0.509], ["Al", 0.9836, 0.3264, 0.9066], ["Al", 0.7577, 0.5298, 0.8101], ["Al", 0.1311, 0.5385, 0.6064], ["N", 0.1411, 0.5672, 0.552], ["Al", 0.4635, 0.1718, 0.7489], ["Al", 0.6423, 0.9925, 0.9093], ["N", 0.3978, 0.9157, 0.5816], ["N", 0.8712, 0.2223, 0.8769], ["Al", 0.0249, 0.9866, 0.9438], ["Al", 0.2926, 0.7929, 0.7747], ["Al", 0.9003, 0.0832, 0.8529], ["Al", 0.1664, 0.1012, 0.5947], ["N", 0.3581, 0.8872, 0.8773], ["Al", 0.9781, 0.0241, 0.5696], ["N", 0.6893, 0.8849, 0.7503], ["N", 0.9692, 0.5173, 0.6973], ["N", 0.4531, 0.2652, 0.9481], ["Al", 0.8878, 0.3802, 0.5067], ["N", 0.6399, 0.8955, 0.5763], ["N", 0.9908, 0.6222, 0.6231], ["N", 0.8999, 0.2388, 0.6629], ["Al", 0.7962, 0.9396, 0.7842], ["N", 0.7927, 0.6129, 0.759], ["N", 0.6189, 0.041, 0.5017], ["Al", 0.2193, 0.794, 0.6734], ["Al", 0.4479, 0.6528, 0.8028], ["N", 0.5126, 0.9251, 0.6994], ["N", 0.1031, 0.7837, 0.8484], ["N", 0.2372, 0.5014, 0.7331], ["N", 0.0903, 0.3067, 0.7931], ["Al", 0.3617, 0.4437, 0.4966], ["Al", 0.9613, 0.6157, 0.9494], ["N", 0.5377, 0.0879, 0.8835], ["N", 0.3653, 0.6594, 0.5877], ["N", 0.349, 0.3399, 0.8573], ["N", 0.3936, 0.1445, 0.6913], ["N", 0.1281, 0.0028, 0.5524], ["Al", 0.8968, 0.6925, 0.7924], ["N", 0.4969, 0.3869, 0.4783], ["N", 0.9438, 0.3653, 0.4549], ["N", 0.5216, 0.6944, 0.8553], ["N", 0.4926, 0.5289, 0.6358], ["Al", 0.4757, 0.6885, 0.4759], ["Si", 0.2256, 0.4543, 0.686], ["N", 0.1296, 0.1369, 0.4706], ["N", 0.0022, 0.901, 0.4834], ["N", 0.468, 0.4938, 0.7939], ["N", 0.9197, 0.2738, 0.9551], ["Al", 0.5205, 0.9057, 0.7665], ["Al", 0.1447, 0.6315, 0.8221], ["N", 0.0106, 0.1675, 0.5906], ["N", 0.3637, 0.2954, 0.6306], ["N", 0.647, 0.4345, 0.8416], ["Al", 0.0732, 0.2836, 0.4778], ["Si", 0.5244, 0.9487, 0.599], ["Al", 0.8296, 0.4999, 0.7235], ["N", 0.5483, 0.0629, 0.6257], ["N", 0.0887, 0.6696, 0.9774], ["Al", 0.1985, 0.2836, 0.748], ["N", 0.0999, 0.7277, 0.7086], ["N", 0.2918, 0.687, 0.8161], ["Al", 0.3874, 0.4365, 0.7497], ["N", 0.4958, 0.4157, 0.708], ["Al", 0.5757, 0.2047, 0.9217], ["Al", 0.4436, 0.6394, 0.91], ["Al", 0.205, 0.7469, 0.9517], ["N", 0.1158, 0.2546, 0.8842], ["N", 0.1064, 0.1123, 0.9681], ["N", 0.1743, 0.1349, 0.6495], ["Si", 0.0353, 0.1633, 0.7782], ["Si", 0.8922, 0.8596, 0.514], ["Al", 0.6381, 0.8832, 0.5206], ["Al", 0.2584, 0.0388, 0.7775], ["Al", 0.096, 0.5848, 0.7348], ["N", 0.0691, 0.5806, 0.4751], ["N", 0.0722, 0.388, 0.6173], ["N", 0.828, 0.3922, 0.6085], ["Al", 0.4832, 0.7656, 0.7028], ["N", 0.6093, 0.2803, 0.6449], ["Al", 0.1566, 0.5161, 0.9044], ["N", 0.5317, 0.6904, 0.9532], ["Al", 0.3652, 0.2934, 0.5759], ["N", 0.6178, 0.1597, 0.7221], ["N", 0.7768, 0.2661, 0.5061], ["N", 0.3629, 0.7221, 0.6716], ["N", 0.4742, 0.4881, 0.9007], ["N", 0.2913, 0.1115, 0.8265], ["Al", 0.7976, 0.2161, 0.9277], ["Al", 0.5453, 0.3795, 0.5297], ["N", 0.2452, 0.5319, 0.6454], ["N", 0.3705, 0.0457, 0.5034], ["Al", 0.6825, 0.7093, 0.8713], ["Al", 0.7139, 0.617, 0.5118], ["Al", 0.8435, 0.8548, 0.9208], ["Al", 0.2779, 0.9348, 0.9228], ["Al", 0.6104, 0.1846, 0.5987], ["N", 0.2498, 0.8016, 0.532], ["Si", 0.0307, 0.8245, 0.8901], ["N", 0.0327, 0.3529, 0.5261], ["N", 0.9096, 0.8998, 0.9711], ["N", 0.7638, 0.0733, 0.8145], ["Al", 0.4543, 0.4553, 0.8475], ["N", 0.7196, 0.3454, 0.7661], ["Al", 0.0637, 0.9023, 0.8093], ["Al", 0.873, 0.2232, 0.6057], ["Al", 0.6298, 0.4612, 0.8982], ["Si", 0.3668, 0.6165, 0.6383], ["Al", 0.3757, 0.898, 0.5264], ["Al", 0.9977, 0.6238, 0.5256], ["Si", 0.8871, 0.9156, 0.6659], ["Al", 0.6343, 0.3333, 0.7185], ["N", 0.3485, 0.287, 0.7641], ["N", 0.3483, 0.6065, 0.4929], ["N", 0.9993, 0.9789, 0.6948], ["Al", 0.8932, 0.1123, 0.6985], ["Al", 0.9484, 0.4713, 0.6378], ["N", 0.15, 0.1281, 0.7462], ["N", 0.9915, 0.4962, 0.9139], ["Al", 0.3799, 0.2392, 0.8161], ["N", 0.8756, 0.4498, 0.8384], ["Al", 0.3808, 0.0481, 0.8681], ["Al", 0.4794, 0.377, 0.6519], ["Al", 0.4934, 0.8465, 0.8543], ["N", 0.9332, 0.7256, 0.9078], ["N", 0.0383, 0.0691, 0.8219], ["Al", 0.5931, 0.3609, 0.7979], ["Al", 0.0905, 0.2956, 0.571], ["Si", 0.3857, 0.9969, 0.7055], ["Al", 0.7717, 0.9719, 0.59], ["N", 0.8523, 0.5362, 0.5266], ["N", 0.14, 0.493, 0.8485], ["Al", 0.1613, 0.1188, 0.8585], ["Si", 0.2917, 0.2178, 0.6637], ["Al", 0.7759, 0.3389, 0.86], ["Al", 0.5414, 0.1506, 0.6697], ["Al", 0.7637, 0.1907, 0.7704], ["N", 0.2277, 0.3699, 0.4812], ["N", 0.4032, 0.0244, 0.7564], ["N", 0.1295, 0.8702, 0.9257], ["N", 0.7209, 0.4453, 0.69], ["N", 0.2615, 0.936, 0.6936], ["N", 0.264, 0.0833, 0.9056], ["N", 0.8497, 0.9858, 0.5384], ["Al", 0.1918, 0.2058, 0.9308], ["Al", 0.2873, 0.8091, 0.5909], ["N", 0.0314, 0.5948, 0.7857], ["Al", 0.8742, 0.581, 0.8793], ["N", 0.4419, 0.7648, 0.7609], ["Al", 0.2198, 0.106, 0.5171], ["Al", 0.2774, 0.6462, 0.5403], ["N", 0.2702, 0.6586, 0.9088], ["N", 0.2325, 0.2128, 0.5616], ["Al", 0.1912, 0.347, 0.8466], ["N", 0.5425, 0.9443, 0.8189]]}, "definitions": "The barrier for holes is the channel's valence edge less the insulator's, and that for electrons is the insulator's conduction edge less the channel's. By our own rule, the glass's valence edge passes over one filled level for every 20 anions, which in oxides usually puts it 0.2 to 0.7 eV under the highest, and with nitrogen can put it further. Its conduction edge passes over up to as many empty levels that are spread over fewer than ten atoms.", "run_times": ["r²SCAN and HSE06 on the channel's crystal in our DFT code (8 atoms): 322 s on 16 vCPUs (Intel Xeon).", "melt, quench and vibrations of the glass with PET-MAD, 6 runs (132 atoms): 1,127 to 1,235 s each on 4 vCPUs (Intel Xeon).", "r²SCAN relaxation of the glass in our DFT code, 6 runs (132 atoms): 92 to 486 s each on 16 vCPUs (AMD EPYC, Intel Xeon).", "levels of the glass in our DFT code, once with HSE06 and twice with dielectric-dependent PBE0, 6 runs (132 atoms): 131 to 229 s each on 16 vCPUs (AMD EPYC, Intel Xeon).", "melt and quench of the insulator on the channel with PET-MAD, 10 runs (289 atoms): 1,170 to 1,772 s each on 16 vCPUs (AMD EPYC, Intel Xeon).", "r²SCAN relaxation of the stack in our DFT code, 10 runs (289 atoms): 226 to 484 s each on 16 vCPUs (Intel Xeon)."]}